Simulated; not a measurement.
{"formula": "Sr2YMoO6", "space_group": "C2/m", "property": "Bader charges", "method": {"name": "r²SCAN+U (U = 2.7 eV on Mo), with Bader's analysis of the density", "program": "our DFT code", "known_error": "In our tests on over 100 crystals, our DFT code's and VASP's mean charges of an element differed by 0.01 e in the median, and by about 0.3 e at most, in perchlorates, where our DFT code's match a calculation with all the electrons."}, "notes": ["Sites are numbered by element in the order of the structure's list, and are given only where an element's atoms differ by 0.05 e or more.", "A Bader charge is not an oxidation state: in a salt it's usually smaller, and in an alloy it also counts how the atoms share the space.", "Our own script averages the atoms' charges, and gives any maximum of the density on a bond between two like atoms of a non-metal or metalloid to those atoms.", "The remaining notes are on the crystal's structure and ground state.", "The gap in r²SCAN+U may be too narrow, but a U on Mo or W can also open a gap in a crystal that is really a metal.", "r²SCAN+U can choose the wrong magnetic order, or give one to a crystal that really has none.", "A U can give moments to a compound with one d electron that really has none, as it does the metal SrVO₃, and VO₂, whose ions really pair."], "values": {"mean_charges_e": {"Sr": 1.62, "Y": 2.19, "Mo": 2.67, "O": -1.35}, "charges_of_unlike_sites_e": {"O1": -1.31, "O2": -1.37}, "mean_basin_volumes_Å3": {"Sr": 16.8, "Y": 11.9, "Mo": 9.2, "O": 14.2}}, "structure": {"cell": {"a": 9.956, "b": 5.865, "c": 5.883, "beta": 125.62}, "sites": [["Sr", "4i", 0.2477, 0, 0.7316], ["Y", "2a", 0, 0, 0], ["Mo", "2d", 0, 0.5, 0.5], ["O", "4i", 0.2726, 0, 0.1864], ["O", "8j", 0.049, 0.2604, 0.3128]], "relaxed_in": "r²SCAN+U (U = 2.7 eV on Mo)", "starting_structure": "a calculated one, made by putting other elements into a structure from the Materials Project or the Crystallography Open Database and relaxing it with the learned potential PET-OMat"}, "ground_state": {"method": "r²SCAN+U", "program": "our DFT code", "energy_above_hull_meV_per_atom": 0, "magnetic_order": "antiferromagnetic"}, "run_times": {"this_property": ["Our DFT code, r²SCAN+U single point with Bader charges (20 atoms, 150 k-points, spin-polarised): 53 s on 16 vCPUs (AMD EPYC)."]}}